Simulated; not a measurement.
{"formula": "Rb4CuF7", "space_group": "C2/m", "property": "band gap", "method": {"name": "HSE06, without phonons or spin–orbit coupling", "program": "dft", "known_error": "In our tests on 44 magnetic insulators of 3d metals, HSE06 missed the measured gap, mostly an edge of absorption, by 0.7 eV on average, and was usually too wide."}, "notes": ["Whether the gap is direct is judged in the zone of the magnetic cell, which is twice as large as the crystal's primitive cell and folds its bands.", "HSE06 can hold up moments and open a false gap in a compound of more than divalent copper that is really a metal.", "The remaining notes are on the crystal's structure and ground state.", "r²SCAN can choose the wrong magnetic order, or give one to a crystal that really has none."], "structure": {"cell": {"a": 14.638, "b": 4.005, "c": 9.47, "beta": 122.41}, "sites": [["Rb", "4i", 0.2808, 0, 0.6831], ["Rb", "4i", 0.4363, 0, 0.2536], ["Cu", "2a", 0, 0, 0], ["F", "2b", 0, 0.5, 0], ["F", "4i", 0.0615, 0, 0.23], ["F", "4i", 0.1379, 0, 0.03], ["F", "4i", 0.3634, 0, 0.4617]], "relaxed_in": "r²SCAN", "starting_structure": "a calculated one from the Alexandria database"}, "values": {"band_gap_eV": 2.27, "gap_type": "indirect, but nearly direct", "least_direct_gap_eV": 2.29}, "ground_state": {"method": "r²SCAN", "program": "dft", "energy_above_hull_meV_per_atom": 62, "band_gap_eV": 0.57, "magnetic_order": "antiferromagnetic"}, "run_times": {"this_property": ["HSE06 single point with band energies (24 atoms, 18 k-points, bands at 6 k-points, spin-polarised): 35 s on 16 vCPUs (AMD EPYC)."]}}